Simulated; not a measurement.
{"formula": "ZnIr2S4", "space_group": "Fd-3m", "property": "quasiparticle band gap", "method": {"name": "G₀W₀ from r²SCAN, without phonons or spin–orbit coupling, but for the values that name the coupling", "program": "dft", "known_error": "In our tests on nine compounds of Fe, Co, Ni, Ru or Pt without moments, whose gaps are under 3 eV, G₀W₀ from r²SCAN missed the measured gap by 0.25 eV on average, and was usually too wide."}, "notes": ["For the gap with spin–orbit coupling, each band edge is moved as the coupling moves it in r²SCAN.", "The DFT code gives the quasiparticle levels, and our own scripts extrapolate them in plane waves and k-points and interpolate them onto a denser mesh of k-points.", "Coordinates of k are in the reciprocal axes of the conventional cell."], "structure": {"origin_choice": 2, "cell": {"a": 9.996}, "sites": [["Zn", "8a", 0.125, 0.125, 0.125], ["Ir", "16d", 0.5, 0.5, 0.5], ["S", "32e", 0.2633, 0.2633, 0.2633]], "relaxed_in": "r²SCAN", "starting_structure": "a calculated one from the Open Quantum Materials Database"}, "values": {"band_gap_eV": 1.83, "gap_type": "direct", "valence_top_at": "near k = (0.94, 0, 0)", "conduction_bottom_at": "near k = (0.94, 0, 0)", "least_direct_gap_eV": 1.83, "numerical_error_eV": 0.06, "quasiparticle_weight_at_valence_top": 0.76, "quasiparticle_weight_at_conduction_bottom": 0.78, "gap_between_the_same_states_in_r²SCAN_eV": 1.26, "gap_between_the_same_states_with_bare_exchange_eV": 8.3, "band_gap_with_spin_orbit_eV": 1.87, "gap_type_with_spin_orbit": "direct, or nearly so", "least_direct_gap_with_spin_orbit_eV": 1.87}, "ground_state": {"method": "r²SCAN", "program": "dft", "energy_above_hull_meV_per_atom": 3, "band_gap_eV": 1.26, "band_gap_with_spin_orbit_eV": 1.29, "magnetic_order": "none"}, "notes_on_the_results": {"notes": ["On 64 k-points, with the screening and the empty bands cut off at 100 eV, G₀W₀'s gap is an unconverged 1.69 eV. Extrapolating the mesh, from 27 and 64 points, changes that by −0.01 eV. Extrapolating the basis, by runs with harder PAW files and cutoffs of up to 260 eV on a coarser mesh, and by a remainder that is fitted to higher cutoffs in small cells, changes it by +0.14 eV. An edge lies between the mesh's points, where the correction is interpolated. The numerical error is about ±0.06 eV, mostly from the basis."]}, "run_times": {"this_property": ["G₀W₀@r²SCAN quasiparticle energies with their ground state, 4 runs (14 atoms): from 12 s (4 k-points, 637 bands, 100 eV screening cutoff) to 34 s (4 k-points, 1,308 bands, 165 eV screening cutoff) on 4 vCPUs (Intel Xeon), summing to 96 s.", "G₀W₀@r²SCAN quasiparticle energies with their ground state, 2 runs (14 atoms): 21 s (4×4×4 k-mesh, 637 bands, 100 eV screening cutoff) and 48 s (4 k-points, 2,483 bands, 260 eV screening cutoff) on 16 vCPUs (Intel Xeon).", "r²SCAN single point with band energies, 2 runs (14 atoms, 4×4×4 k-mesh): 9 s (bands at 2 k-points) and 11 s (bands at 7 k-points) on 4 vCPUs (Intel Xeon).", "r²SCAN+SOC single point with band energies (14 atoms, 4×4×4 k-mesh, with a search for the band edges over many further k-points): 20 s on 16 vCPUs (Intel Xeon).", "Together these used 31 vCPU-minutes."]}}